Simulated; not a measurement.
{"formula": "Cs2Ag2UTe4", "space_group": "C2/m", "property": "Bader charges", "method": {"name": "r²SCAN+rVV10, with Bader's analysis of the density", "program": "our DFT code", "known_error": "In our tests on over 100 crystals, our DFT code's and VASP's mean charges of an element differed by 0.01 e in the median, and by about 0.3 e at most, in perchlorates, where our DFT code's match a calculation with all the electrons."}, "notes": ["Sites are numbered by element in the order of the structure's list, and are given only where an element's atoms differ by 0.05 e or more.", "A Bader charge is not an oxidation state: in a salt it's usually smaller, and in an alloy it also counts how the atoms share the space.", "Our own script averages the atoms' charges, and gives any maximum of the density on a bond between two like atoms of a non-metal or metalloid to those atoms.", "The values leave out spin–orbit coupling.", "The remaining notes are on the crystal's structure and ground state.", "A partly filled 5f shell has several states in r²SCAN, and a calculation can end in one that is up to 0.1 eV per atom above the lowest, with another gap and another ranking of the magnetic orders.", "The ground state's moments on uranium are the spins alone, without the orbital moments that spin–orbit coupling brings. The real moments on uranium, and their order, may be quite different, or they may vanish.", "Spin–orbit coupling, which is left out, splits the 5f bands of uranium, and may change the band gap markedly.", "r²SCAN+rVV10 can choose the wrong magnetic order, or give one to a crystal that really has none."], "caution": "The crystal's structure or ground state is in some doubt; see the notes after the results.", "structure": {"cell": {"a": 16.43, "b": 4.544, "c": 8.929, "beta": 108.72}, "sites": [["Cs", "4i", 0.134, 0, 0.5682], ["Ag", "4i", 0.3171, 0, 0.0155], ["U", "2a", 0, 0, 0], ["Te", "4i", 0.1924, 0, 0.1816], ["Te", "4i", 0.4858, 0, 0.2289]], "relaxed_in": "r²SCAN+rVV10", "starting_structure": "a calculated one from the Alexandria database"}, "values": {"mean_charges_e": {"Cs": 0.76, "Ag": 0.1, "U": 1.79, "Te": -0.87}, "charges_of_unlike_sites_e": {"Te1": -0.76, "Te2": -0.99}, "mean_basin_volumes_Å3": {"Cs": 38.7, "Ag": 22.3, "U": 22.8, "Te": 42.6}}, "ground_state": {"method": "r²SCAN+rVV10", "program": "our DFT code", "energy_above_hull_meV_per_atom": 0, "magnetic_order": "ferromagnetic", "kind_of_order_is_decided_in_this_method": false}, "notes_on_the_results": {"notes": ["The remaining notes are on the crystal's structure and ground state.", "The magnetic order is undecided, since the states that were compared may fill their orbitals differently.", "In r²SCAN+rVV10, a gap as narrow as this crystal's is often half the real one, or less."]}, "run_times": {"this_property": ["Our DFT code, r²SCAN+rVV10 single point with Bader charges (9 atoms, 135 k-points, spin-polarised): 6.2 min on 16 vCPUs (Intel Xeon)."]}}